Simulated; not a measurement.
{"fragment": "cyclo[CCCH2CH2CCCH2CH]", "formula": "C8H7", "face": "Ir(211)", "about": "Part of a network of reactions for the thermal atomic layer deposition of Ir on itself. The slab was cut from the crystal at rev-vdW-DF2's lattice (a = 3.859 Å), and is 8.5 Å thick, with its lowest 50% of atoms held. It has (111) terraces three atoms wide, between (100) steps. In rev-vdW-DF2's tests of this slab with Cl, CO and an adatom, a finer k-mesh than the energies' moved an energy of adsorption by up to 0.008 eV (0.4%), a wider cell (where the site was the same) by 0.009 eV (0.5%), and more held layers by 0.02 eV (1.2%), where the percentages are of those energies' mean size.", "method": "Plane-wave PAW DFT. rev-vdW-DF2 made the structures and vibrations, from starts that learned potentials proposed, and r²SCAN+rVV10, optB88-vdW and RPBE are single points on those structures. optB88-vdW is close kin to rev-vdW-DF2, so their agreement shows little, and RPBE has no dispersion, so it binds large fragments too weakly. A star marks what is adsorbed. Each fragment is alone in its cell on a clean face, where a film that grows is crowded and rough. Energies are electronic, with no zero-point energy unless they say so. The slab is Ir72, with its lowest 36 atoms held, in a cell of 1.09 nm² by 25 Å, with a dipole correction. Its k-mesh is 2×2 shifted for structures and 3×3 shifted for energies, which are extrapolated from a Gaussian smearing of 0.2 eV. Each energy had a search for lower electronic states. rev-vdW-DF2's also tested for a magnet, and the other methods have spin only where it found one. Free molecules and solids were relaxed in rev-vdW-DF2 too, in cells and meshes of their own, and each method has one cutoff for them and the slab. Atoms count as bonded within 1.22 times the sum of their covalent radii plus 0.1 Å, and hollows of different stacking aren't told apart. Wavenumbers are with the slab held still, so by the reduced mass the stretch of a bond to one of its atoms is too low, by up to about half where that atom is much the lighter.", "search": "The learned potential PET-MAD relaxed 112 starts, which were made by docking it at random sites. It then tried 96 changes to the lowest. Another learned potential relaxed 144 more starts. DFT relaxed 2 of the proposed structures.", "known_errors": ["Against 9 binding energies of H, O and small molecules on Ru, Rh and Ir, derived from measurements, the mean absolute error was 0.33 eV (29% of the mean size) in rev-vdW-DF2, 0.49 (43%) in r²SCAN+rVV10, 0.33 (29%) in optB88-vdW and 0.29 (25%) in RPBE. In rev-vdW-DF2, all of them were too strong. RPBE's error is mostly that of NH₃ and two alkanes, which it binds too weakly or not at all. In rev-vdW-DF2, 7 differences between them of over 0.2 eV (0.61 on average) were 25% off, and 100% had the right sign. So rev-vdW-DF2 missed our pass mark (0.2 eV and 25%, with differences under 50% off and 85% right in sign). Trends between faces are barely tested. No measured case had a halogen, a precursor or a large ligand, or was on Mo or a compound.", "A random 75 early fragments were searched again, about three times as hard and from another seed. In rev-vdW-DF2 that found a state over 0.1 eV lower (3% of a mean formation energy) in 6 of them, by at most 0.8 eV. The larger ones among them had had about 50 to 65 starts on PET-MAD, where later ones have 112."], "first_starts_that_became_something_else_on_PET-MAD": {"cyclo[CCCCH2CCCH2CH2]* + H*": 3, "[C]1[CH2][CH2][C]2[C][CH2][CH][C]12*": 1}, "formation_energy_eV": {"reaction": "8 CH4(g) → cyclo[CCCH2CH2CCCH2CH]* + 12.5 H2(g)", "rev-vdW-DF2": 6.71, "r²SCAN+rVV10": 7.41, "optB88-vdW": 6.98, "RPBE": 9.9, "range": "3.19 eV, 41% of their mean size (0.70 eV without RPBE)", "signs": "agree"}, "in_rev-vdW-DF2": {"bonded": "C to 2 Ir (×4); C to 1 Ir", "bonds_to_the_slab_Å": {"C1–Ir(s)": [2.05, 2.23], "C2–Ir(s)": [2.15, 2.16], "C9–Ir(s)": [2.12, 2.15], "C10–Ir(s)": [2.11, 2.12], "C14–Ir(s)": [2.19]}, "own_bonds_Å": {"C1–C2": 1.42, "C2–C3": 1.52, "C3–C6": 1.58, "C6–C9": 1.52, "C9–C10": 1.47, "C10–C11": 1.53, "C1–C14": 1.48, "C11–C14": 1.54}, "bader_charge_e": -0.65, "bader_charges_e": {"C1": -0.23, "C2": -0.21, "C3": 0.04, "C6": 0.03, "C9": -0.2, "C10": -0.21, "C11": 0.04, "C14": -0.07}, "work_function_eV": {"clean": 5.53, "with_it": 4.74}, "d_band_centre_of_the_bonded_atoms_when_clean_eV": -2.08, "largest_move_of_a_slab_atom_Å": 0.15, "wavenumbers_cm-1": "131 168 232 253 272 293 345 358 396 413 435 508 553 619 673 705 769 796 825 839 878 932 960 983 1030 1060 1121 1174 1188 1196 1218 1271 1285 1300 1322 1396 1404 1427 2888 2903 2934 2945 2972 2986 2991", "poses_and_their_eV_above_it_on_the_structures_mesh": [["C to 2 Ir (×4); C to 1 Ir", 0.0], ["C to 2 Ir (×4); C to 1 Ir", 0.41]], "structure_Å": "C1 0.00 0.00 1.20; C2 1.05 -0.95 1.31; C3 1.00 -2.12 2.27; H4 2.03 -2.41 2.53; H5 0.55 -1.73 3.20; C6 0.24 -3.46 1.87; H7 1.00 -4.22 1.66; H8 -0.30 -3.80 2.78; C9 -0.75 -3.46 0.72; C10 -1.89 -2.54 0.68; C11 -2.11 -1.45 1.73; H12 -1.76 -1.81 2.72; H13 -3.19 -1.26 1.82; C14 -1.46 -0.09 1.42; H15 -1.84 0.70 2.09; Ir(s) 0.39 -1.03 -0.75; Ir(s) 0.63 1.55 0.02; Ir(s) 2.73 -0.32 0.13; Ir(s) 0.02 -3.61 -1.25; Ir(s) -1.44 -5.37 0.02; Ir(s) -2.11 -1.90 -1.32; Ir(s) -3.56 -3.67 0.00; Ir(s) -1.82 0.69 -0.60"}, "run_times": ["a search for a fragment's poses with the learned potential PET-MAD (87 atoms): 736 s on 16 vCPUs (Intel Xeon).", "relaxations with a learned potential, and not DFT (87 atoms): 20 s on one shared H100.", "rev-vdW-DF2 relaxation of a slab, 3 runs (72 to 87 atoms): 37 to 190 s each on 16 vCPUs (AMD EPYC, Intel Xeon).", "rev-vdW-DF2 single point on a slab, with a search for lower electronic states, 3 runs (72 to 87 atoms): 23 to 517 s each on 16 vCPUs (AMD EPYC, Intel Xeon).", "r²SCAN+rVV10 single point on a slab, with a search for lower electronic states, 2 runs (72 to 87 atoms): 120 to 287 s each on 16 vCPUs (AMD EPYC, Intel Xeon).", "optB88-vdW single point on a slab, with a search for lower electronic states, 2 runs (72 to 87 atoms): 48 to 82 s each on 16 vCPUs (AMD EPYC, Intel Xeon).", "RPBE single point on a slab, with a search for lower electronic states, 2 runs (72 to 87 atoms): 37 to 44 s each on 16 vCPUs (AMD EPYC).", "rev-vdW-DF2 force constants of an adsorbate by finite differences in the DFT code, 3 runs (87 atoms): 507 to 1,175 s each on 16 vCPUs (AMD EPYC, Intel Xeon)."]}